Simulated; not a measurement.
{"formula": "Zr6TiZn5", "space_group": "Cmmm", "property": "Bader charges", "method": {"name": "r²SCAN, with Bader's analysis of the density", "program": "our DFT code", "known_error": "In our tests on over 100 crystals, our DFT code's and VASP's mean charges of an element differed by 0.01 e in the median, and by about 0.3 e at most, in perchlorates, where our DFT code's match a calculation with all the electrons."}, "notes": ["Sites are numbered by element in the order of the structure's list, and are given only where an element's atoms differ by 0.05 e or more.", "A Bader charge is not an oxidation state: in a salt it's usually smaller, and in an alloy it also counts how the atoms share the space.", "Our own script averages the atoms' charges, and gives any maximum of the density on a bond between two like atoms of a non-metal or metalloid to those atoms.", "Electrons between the atoms, as in an electride, count as an atom's unless the density has a maximum there.", "The remaining notes are on the crystal's structure and ground state.", "r²SCAN can give a metal moments that are too large, or that the real one lacks, and can choose the wrong order."], "values": {"mean_charges_e": {"Zr": 0.96, "Ti": 0.19, "Zn": -1.19}, "charges_of_unlike_sites_e": {"Zr1": 0.91, "Zr2": 0.98, "Zn1": -1.15, "Zn2": -1.26, "Zn3": -1.13}, "mean_basin_volumes_Å3": {"Zr": 17.7, "Ti": 16.4, "Zn": 20.6}}, "structure": {"cell": {"a": 4.732, "b": 14.204, "c": 6.719}, "sites": [["Zr", "4k", 0, 0, 0.2574], ["Zr", "8n", 0, 0.3304, 0.2497], ["Ti", "2b", 0.5, 0, 0], ["Zn", "2c", 0.5, 0, 0.5], ["Zn", "4i", 0, 0.1585, 0], ["Zn", "4j", 0, 0.1665, 0.5]], "relaxed_in": "r²SCAN", "starting_structure": "a calculated one from the Alexandria database"}, "ground_state": {"method": "r²SCAN", "program": "our DFT code", "energy_above_hull_meV_per_atom": 21, "magnetic_order": "antiferromagnetic"}, "run_times": {"this_property": ["Our DFT code, r²SCAN single point with Bader charges (24 atoms, 192 k-points, spin-polarised): 1.7 min on 16 vCPUs (AMD EPYC)."]}}